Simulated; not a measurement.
{"formula": "Mn7Sb10O18Br8", "space_group": "P-1", "property": "altermagnetism and spin splitting", "method": {"name": "r²SCAN+U+rVV10 (U = 1.7 eV on Mn)", "program": "dft", "known_error": "Its classing of a given order agreed with a second analysis for all 137 antiferromagnets in our tests, so it is as sure as the calculated order and structure."}, "notes": ["The values leave out spin–orbit coupling.", "The remaining notes are on the crystal's structure and ground state.", "In our tests on oxides of divalent Mn or Ni, the gap in r²SCAN with a U was mostly too narrow, by up to 1.8 eV.", "r²SCAN+U+rVV10 can choose the wrong magnetic order, or give one to a crystal that really has none."], "structure": {"cell": {"a": 9.927, "b": 10.064, "c": 10.106, "alpha": 74.17, "beta": 66.01, "gamma": 65.28}, "sites": [["Mn", "1a", 0, 0, 0], ["Mn", "2i", 0.0111, 0.65, 0.874], ["Mn", "2i", 0.3454, 0.4611, 0.6022], ["Mn", "2i", 0.3548, 0.7368, 0.7008], ["Sb", "2i", 0.0149, 0.325, 0.7719], ["Sb", "2i", 0.3131, 0.7837, 0.3483], ["Sb", "2i", 0.3255, 0.4341, 0.9668], ["Sb", "2i", 0.3309, 0.1409, 0.864], ["Sb", "2i", 0.3352, 0.086, 0.4765], ["O", "2i", 0.0696, 0.5441, 0.0764], ["O", "2i", 0.0915, 0.1591, 0.9194], ["O", "2i", 0.2289, 0.2774, 0.0164], ["O", "2i", 0.2485, 0.295, 0.7084], ["O", "2i", 0.2586, 0.5628, 0.799], ["O", "2i", 0.3705, 0.9507, 0.3507], ["O", "2i", 0.4042, 0.6574, 0.5005], ["O", "2i", 0.4372, 0.9202, 0.6121], ["O", "2i", 0.4737, 0.2803, 0.8011], ["Br", "2i", 0.0242, 0.6323, 0.6072], ["Br", "2i", 0.0639, 0.9399, 0.7124], ["Br", "2i", 0.2857, 0.7849, 0.9898], ["Br", "2i", 0.3552, 0.4414, 0.3151]], "relaxed_in": "r²SCAN+U+rVV10 (U = 1.7 eV on Mn)", "starting_structure": "a measured one from the Crystallography Open Database"}, "values": {"is_altermagnet": false, "largest_spin_moment_within_a_sphere_μB": 4.21}, "ground_state": {"method": "r²SCAN+U+rVV10", "program": "dft", "energy_above_hull_meV_per_atom": 0, "magnetic_order": "antiferromagnetic"}, "notes_on_the_results": {"notes": ["In the calculated order, spins are opposed in all of the Mn3–Mn3 pairs at 3.21 Å and in none of the Mn3–Mn4 pairs at 3.24 Å. An element's sites are numbered as they come in the structure. The real crystal's pattern can be another.", "It isn't an altermagnet, since a translation takes one spin's atoms to the other's, which makes the two spins' bands the same at every k-point. None of the orders that were searched is one."]}}